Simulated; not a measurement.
{"formula": "RbKIn2Cl4", "space_group": "P2/m", "property": "refractive index and optical absorption", "method": {"name": "r²SCAN+rVV10 by independent particles, moved to HSE06's gap, without excitons, local fields, phonons or spin–orbit coupling", "program": "dft", "known_error": "In our tests on 54 crystals with direct gaps over 1.2 eV, it missed the refractive index measured below the gap by 3% on average, while Abbe numbers were about a quarter too high, and absorption near the edge was often only half the measured."}, "notes": ["The onsets share the error of HSE06's gap. In our tests on 31 oxides and halides of Zn, Cd, Ga, In, Ge, Sn or Sb, HSE06's gap was nearly always narrower than the measured one, by 0.55 eV on average.", "Coordinates of k are in the reciprocal axes of the conventional cell.", "The remaining notes are on the crystal's structure and ground state.", "The gap of a halide in r²SCAN+rVV10 is typically 25 to 35% too narrow, by our tests."], "structure": {"cell": {"a": 7.833, "b": 4.492, "c": 7.789, "beta": 109.32}, "sites": [["Rb", "1a", 0, 0, 0], ["K", "1f", 0, 0.5, 0.5], ["In", "1e", 0.5, 0.5, 0], ["In", "1g", 0.5, 0, 0.5], ["Cl", "2m", 0.2455, 0, 0.7422], ["Cl", "2n", 0.2501, 0.5, 0.2567]], "relaxed_in": "r²SCAN+rVV10", "starting_structure": "a calculated one from the Alexandria database"}, "values": {"refractive_index_at_long_wavelengths": 1.86, "electronic_permittivity": 3.46, "refractive_index_at_589_nm": 1.93, "birefringence_at_long_wavelengths": 0.002, "birefringence_at_589_nm": 0.001, "abbe_number": 17, "onset_of_direct_absorption_at_1_per_μm_eV": 4.0, "onset_above_band_gap_eV": 0.45, "onset_of_direct_absorption_at_10_per_μm_eV": 4.29, "direct_absorption_at_589_nm_per_μm": 0, "efficiency_of_an_ideal_solar_cell_0.5_μm_thick_by_direct_absorption_percent": 0.2}, "ground_state": {"method": "r²SCAN+rVV10", "program": "dft", "energy_above_hull_meV_per_atom": 100, "magnetic_order": "none"}, "notes_on_the_results": {"notes": ["Every transition is moved up by 0.60 eV, which makes the least direct gap 3.65 eV, as in HSE06. The band gap in HSE06 is 3.55 eV, and without phonons nothing is absorbed between the two.", "The transition across r²SCAN+rVV10's least direct gap, at the zone-boundary point k = (0.5, 0, 0), is weak: its Kane energy 2|p|²/m is 0.43 eV, as a mean over polarisations. The first transition at that point whose mean Kane energy is 1 eV or more lies 0.36 eV higher.", "Direct absorption that is under 1 per μm, but can still matter in a thick piece, begins at the least direct gap of 3.65 eV.", "Some polarisation reaches 1 per μm at 3.73 eV, and at 4.17 eV all of them do, a spread of 0.45 eV. The first polarisation lies nearly perpendicular to the bc plane and the last along b, 90° apart.", "Up to 11 eV, the mean ε₂, smoothed by 0.1 eV, has 5 peaks, of which the lowest in energy and the most prominent are 3.3 at 4.7 eV, 4.2 at 5.8 eV, 6.1 at 6.5 eV and 4.3 at 8.1 eV."]}, "run_times": {"this_property": ["HSE06 single point with band energies (8 atoms, 45 k-points, bands at 10 k-points): 10 s on 16 vCPUs (AMD EPYC).", "r²SCAN+rVV10 single point with independent-particle optics (8 atoms, 60 k-points, 30-point k-mesh for the optics, 82 bands, k·p interpolation between the k-points): 42 s on 4 vCPUs (Intel Xeon).", "r²SCAN+rVV10 single point with independent-particle optics (8 atoms, 60 k-points, 1 k-point for the optics, 19 empty bands): 12 s on 4 vCPUs (AMD EPYC).", "Together these used 6.3 vCPU-minutes."]}}